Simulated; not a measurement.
{"film": "amorphous Ga–Zn oxide (Ga:Zn = 2:1)", "defect": "one added H", "method": "Plane-wave PAW DFT in VASP 6.6.1, with the potentials In_d, Ga_d_GW, Zn, O and H, at 450 eV, in a periodic amorphous cell of about 72 metal atoms, made self-consistent at the one k-point (¼, ¼, ¼). Each run begins with a rough one in PBEsol, which in a charged cell gives a BRMIX warning, as it starts from neutral atoms. Every run is a single point at a structure that r²SCAN relaxed in our DFT code, in a cell that a learned potential had quenched. A defect's structure is a minimum from a search about one site. It needn't be the lowest there, nor its charge the stable one. The cell has one defect for about 100 O, and a uniform background cancels any charge. Its O are matched to the perfect film's by the least movement, which also names any vacant site, and a distance from the defect is from the nearest of that site and its H. r²SCAN and LAK are meta-GGAs, and HSE06 is a screened hybrid. A shift is a core electron's binding energy, as XPS sees it, less its element's mean in the perfect cell. An initial-state shift has no hole, and is that of the depth of r²SCAN's 1s level, for the metals too. A shift with the hole comes from the cost in total energy of taking an electron from one atom's O 1s, In 3d, Ga 2p or Zn 2p shell and out of the cell, while the valence electrons relax, without spin, and the atoms and the other core electrons are held. That cost less the 1s level's depth is set against its mean over eight O, or two atoms of that metal, drawn at random from the perfect cell, and the difference is added to the initial-state shift. A defect's cell is aligned with the perfect one on the levels of the half of the atoms that lie furthest from the defect. The atoms described are any hydroxyl's O, the nearest metal to any H on metal and, where electrons are trapped, the nearby metal or pair of metals whose spheres gain most s electrons in r²SCAN. Beside an H, those must also match the metals that hold the electrons in our DFT code. If that leaves no O or no metal, the most changed one is added, which is that within 4 Å whose 1s level the defect moves most, up or down. In, Ga and Zn count as bonded to O within 2.65, 2.35 and 2.5 Å, and to H within 2.45, 2.2 and 2.25, and H to O within 1.3.", "film's_making": "The film is modelled by 8 cubic, periodic and stoichiometric cells of 168 atoms, with no surface and no hydrogen of their own. A learned potential cooled each from a melt, at 10 K/ps from 1,900 to 700 K, at no pressure. r²SCAN relaxed the cells to zero pressure, though a cube keeps a shear stress of about 1 GPa, and aged them: it put a vacancy (neutral, and +2) or a proton at each O, or a hydride beside each metal atom, relaxed, undid that and relaxed again, and kept any form that was over 0.04 eV lower with no O–O or metal–metal bond. A wider search can still find lower ones. A sputtered or ALD film isn't made so, and its structure may differ.", "known_errors": "An initial-state shift can have the wrong sign beside a defect: in our first 450 or so defects, r²SCAN's hole added 0.4 to 1.0 eV at a hydroxyl, and took 0.3 to 1.0 eV from a metal with trapped electrons, 0.2 ± 0.1 from a hydride's metal and 0.1 ± 0.2 from an O beside a vacancy. Beside a charged defect that was alone, with no free carriers, the shifts would be roughly 0.2 eV higher for each positive charge and lower for each negative one, which can be 100% of them, and that isn't added. The few drawn atoms leave the zero of the shifts with a hole unsure by about 0.04 eV, or 8% of a shift of 0.5 eV. In five defects' cells, a cutoff of 600 eV or four k-points moved r²SCAN's shifts by at most 0.01 eV, or 2% of their mean size. Between gases, such shifts were within about 5% of those of PySCF with all electrons, though each metal had only two or three gases. No larger cell was tried, and no second code has repeated a film.", "lab_check": "Against hydroxyls' measured O 1s shifts in eight crystalline hydroxides and oxyhydroxides, r²SCAN's were 14% (0.16 eV) off on average, mostly too small, which passes our bar of 25%. LAK's and HSE06's were 12% off. In amorphous InGaZnO₄, ZnGa₂O₄ and ZnAl₂O₄, seven separations of O 1s from a metal's line, less the same in that metal's own oxide, were 92% (0.23 eV) off in r²SCAN, which misses that bar, though the sources themselves scatter by 0.1 to 0.3 eV. The shifts of metal–metal bonds in GaSe and InSe had the right sign and were 33% too small, but are too few for a test. No shift at a vacancy or a hydride was checked.", "series": "XPS shifts: added H atoms in amorphous Ga–Zn oxide (Ga:Zn = 2:1)", "cell": {"name": "cell 7, site 88", "atoms_with_no_defect": "Ga48 Zn24 O96", "side_Å": 12.9, "film's_density_g/cm³": 5.08}, "charge": "+1", "hydrogen_is": "a hydroxyl", "atoms_within_4_Å_of_the_defect_or_described_below,_by_their_numbers_in_this_cell,_xyz_in_Å": "H 168: 0.00 0.00 0.00; O 95: -0.47 -0.17 0.83; O 93: 1.65 0.28 -1.37; Ga 8: -2.23 0.29 1.12; Zn 65: 0.43 -1.16 2.33; O 103: -0.97 -2.12 -1.72; O 88: -1.03 0.61 -2.83; O 97: 2.10 -1.73 1.53; O 152: -3.07 -0.60 -0.30; Ga 12: 2.11 -1.37 -2.02; Zn 49: 0.89 1.27 -2.86; Ga 46: -2.27 -2.27 -0.53; O 79: -1.02 3.09 -0.65; Zn 71: 3.06 1.34 -0.61; Ga 31: -0.78 -1.15 -3.23; Zn 52: 0.71 3.47 -0.02; O 131: 1.67 -2.96 -1.19; O 123: -0.40 0.01 3.62; O 126: -1.83 -2.98 1.15; O 106: -2.77 2.00 1.37; O 81: 2.39 2.88 0.44; O 107: -2.80 -0.72 2.59; O 124: 0.94 -1.71 -3.47; Ga 7: 2.23 -3.28 0.49", "about_this_form": ["The film doesn't go back once this defect is undone, so its changes include a lasting rearrangement."], "atoms": [{"line": "O 1s of atom 95", "is": "a hydroxyl's O", "neighbours_(and_how_many_O_each_metal_has)": "Ga at 1.84 Å (4 O), Zn at 2.00 Å (4 O); H at 0.973 Å", "from_the_defect_Å": 0.97, "in_the_perfect_film": "Ga at 1.83 Å (4 O), Ga at 1.84 Å (4 O), Zn at 2.02 Å (4 O)", "moved_from_there_Å": 0.22, "initial-state_shift_in_r²SCAN_eV": 0.76, "of_which_the_change_from_the_perfect_film_eV": 0.41, "shift_with_the_hole_eV": {"r²SCAN": 1.5, "LAK": 1.6, "HSE06": 1.52}}, {"line": "Zn 2p of atom 71", "is": "the most changed metal within 4 Å", "neighbours": "O at 1.92, 1.96, 1.98 and 2.11 Å; nearest metal Ga at 2.69 Å", "from_the_defect_Å": 3.39, "in_the_perfect_film": "O at 1.96, 1.96, 1.99 and 2.06 Å; nearest metal Ga at 2.68 Å", "moved_from_there_Å": 0.12, "initial-state_shift_in_r²SCAN_eV": 0.02, "of_which_the_change_from_the_perfect_film_eV": -0.28, "shift_with_the_hole_eV": {"r²SCAN": 0.08, "LAK": 0.06, "HSE06": 0.08}}], "other_atoms_within_4_Å": {"columns": "the atom (and its neighbours), its distance from the defect in Å, its initial-state shift in r²SCAN, and the change in that from the perfect film, in eV", "rows": ["O 93 (GaZn2, was Ga2Zn2) 2.16 0.04 -0.97", "Ga 8 (4 O) 2.51 0.55 0.15", "Zn 65 (4 O) 2.63 0.43 0.06", "O 103 (Ga2Zn) 2.89 -0.17 -0.01", "O 88 (Ga2Zn) 3.08 0.64 0.22", "O 97 (Ga2Zn) 3.12 0.13 0.07", "O 152 (Ga3) 3.14 0.91 0.09", "Ga 12 (4 O) 3.23 -0.34 0.16", "Zn 49 (4 O) 3.25 0.28 -0.15", "Ga 46 (4 O) 3.26 0.33 0.02", "O 79 (Ga2Zn) 3.32 0.39 0.10", "Ga 31 (4 O) 3.52 0.07 -0.25", "Zn 52 (4 O) 3.54 0.91 0.00", "O 131 (Ga2Zn) 3.60 -0.30 0.33", "O 123 (Ga2Zn) 3.64 0.06 0.18", "O 126 (Ga3) 3.68 0.77 0.09", "O 106 (Ga2Zn) 3.68 0.60 0.02", "O 81 (GaZn2) 3.77 0.13 -0.08", "O 107 (Ga3) 3.88 0.50 0.15", "O 124 (Ga2Zn2, was GaZn2) 3.99 -0.18 1.20", "Ga 7 (4 O) 4.00 -0.26 0.04"]}, "initial-state_shifts_in_r²SCAN_of_the_cell's_95_O_other_than_a_hydroxyl's": {"mean_change_from_the_perfect_film_of_the_13_within_4_Å_eV": 0.11, "greatest_eV": {"here": 1.21, "at_the_same_sites_in_the_perfect_film": 1.2}, "number_over_+0.8_eV": {"here": 5, "at_the_same_sites_in_the_perfect_film": 4}}, "rough_addition_to_the_shifts_beside_the_defect_if_it_were_alone,_with_no_background_or_free_carriers,_as_a_point_charge_in_the_film's_calculated_static_permittivity_eV": 0.25, "mean_seconds_for_one_hole_on_16_vCPUs,_with_the_last_two_starting_from_r²SCAN's_orbitals": {"the start in PBEsol": 214, "r²SCAN": 260, "LAK": 270, "HSE06": 2310}, "run_times": ["r²SCAN ground state, with core levels and field gradients, in VASP, 2 runs (168 to 169 atoms): 531 to 568 s each on 16 vCPUs (AMD EPYC, Intel Xeon).", "single points with a core hole in r²SCAN, then LAK, then HSE06, in VASP, 2 runs (169 atoms): 2,761 to 3,350 s each on 16 vCPUs (AMD EPYC).", "LAK ground state, with core levels and field gradients, in VASP (169 atoms): 850 s on 16 vCPUs (AMD EPYC).", "HSE06 ground state, with core levels and field gradients, in VASP (169 atoms): 3,171 s on 16 vCPUs (AMD EPYC)."]}